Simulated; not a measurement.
{"formula": "CaV3O5", "space_group": "P2_1/m", "property": "refractive index and optical absorption", "method": {"name": "r²SCAN+U by independent particles, moved to HSE06's gap, without excitons, local fields, phonons or spin–orbit coupling", "program": "dft", "known_error": "We have no test on magnets, and in our tests on 54 other crystals with direct gaps over 1.2 eV, it missed the refractive index measured below the gap by 3% on average."}, "notes": ["HSE06 can hold up moments and open a false gap in a compound that is really a metal, as many with one d electron or a mixed valence are.", "The onsets share the error of HSE06's gap. In our tests on seven magnetic oxides of Ti or V, HSE06's gap was 0.9 to 2.2 eV wider than the measured one.", "The remaining notes are on the crystal's structure and ground state.", "In our tests on oxides, the gap in r²SCAN with a U missed measured ones by 0.5 eV on average, and was about as often too wide as too narrow.", "r²SCAN+U can choose the wrong magnetic order, or give one to a crystal that really has none.", "With a U, an order of the d orbitals can distort a crystal far more than it really does."], "caution": "Some of these results are doubtful; see the notes after them.", "values": {"refractive_index_at_long_wavelengths": 2.62, "electronic_permittivity": 6.99, "refractive_index_at_589_nm": 1.46, "refractive_index_at_589_nm_by_polarisation": {"at 24° from c": 0.56, "along b": 1.56, "at 40° from a": 2.27}, "birefringence_at_long_wavelengths": 0.957, "birefringence_at_589_nm": 1.704, "abbe_number": null, "onset_of_direct_absorption_at_1_per_μm_eV": 1.37, "onset_above_band_gap_eV": 0.0, "onset_of_direct_absorption_at_10_per_μm_eV": 1.39, "direct_absorption_at_589_nm_per_μm": 15, "efficiency_of_an_ideal_solar_cell_0.5_μm_thick_by_direct_absorption_percent": 32.5}, "structure": {"cell": {"a": 3.021, "b": 12.601, "c": 5.171, "beta": 105.33}, "sites": [["Ca", "2e", 0.4722, 0.25, 0.9639], ["V", "2a", 0, 0, 0], ["V", "4f", 0.2716, 0.6089, 0.539], ["O", "2e", 0.8116, 0.25, 0.619], ["O", "4f", 0.0904, 0.1408, 0.2037], ["O", "4f", 0.3643, 0.0485, 0.7135]], "relaxed_in": "r²SCAN+U (U = 1 eV on V)", "starting_structure": "a calculated one from the Open Quantum Materials Database"}, "ground_state": {"method": "r²SCAN+U", "program": "dft", "energy_above_hull_meV_per_atom": 16, "magnetic_order": "antiferromagnetic"}, "notes_on_the_results": {"notes": ["Every transition is moved up by 0.96 eV, which makes the least direct gap 1.37 eV, as in HSE06. That is also its band gap.", "The transition across r²SCAN+U's least direct gap is weak: its Kane energy 2|p|²/m is 0.17 eV, as a mean over polarisations. No transition at that point up to 3.0 eV higher has a mean Kane energy of 1 eV. But absorption is strong just above that gap, so the transition across the least direct gap doesn't describe the edge.", "Some polarisation reaches 1 per μm at 1.37 eV, and at 1.63 eV all of them do, a spread of 0.27 eV. The first polarisation lies at 25° from c and the last at 39° from a, 89° apart.", "Up to 8 eV, the mean ε₂, smoothed, has peaks of 10 at 1.5 eV and 3.2 at 5.6 eV.", "Light of 589 nm lies above the direct gap, so the index there is the real part of a complex one, which we haven't tested and which can change fast with the wavelength. The mean index rises by 0.1935 from 656 to 486 nm, for an Abbe number of 2.4, which doesn't count, since the crystal absorbs at or near those wavelengths.", "The mean indices, the absorption, its onsets and the efficiency are from n and k averaged over the three principal polarisations, whose permittivities are the eigenvalues of the complex tensor. The electronic permittivity is the mean of those eigenvalues in the static limit, and so needn't be the mean index squared. At 589 nm the three polarisations have indices of 0.56, 1.56 and 2.26, and coefficients 4πk/λ of 39, 3.6 and 1.2 per μm. The onsets that are given for single polarisations are for linear ones, which needn't be these. Where the polarisations differ much, a real film or powder can be far from their mean, depending on its grains' size and orientation. For the first polarisation, ε₁ is negative, and a flat face would reflect 61% of the light, so the coefficient says how fast light dies away inside the crystal, and not how much of a beam is absorbed. Strong transitions at lower photon energies push at least one polarisation's ε₁ near or below zero there. Local fields and those transitions' lifetimes would move and weaken that resonance, so the values at this wavelength are only rough.", "Sunlight (AM1.5G) offers 34.1 mA/cm² above the band gap of 1.37 eV, of which a film 500 nm thick on a mirror, with no reflection at its front, absorbs 33.0. With only the radiative loss of a perfect absorber with that gap, a film's efficiency would be 32.5%. That is as uncertain as the absorption near the edge.", "The shift exceeds the gap that it corrects, so the strength of the absorption near the edge is uncertain. Where that absorption is strong, the index is uncertain too, even at long wavelengths. In a magnet one shift for all transitions is crude, and those within an ion's own shell, which colour many such crystals, are missing.", "The remaining notes are on the crystal's structure and ground state.", "The crystal's relaxation began in space group Cmcm with 18 atoms in the primitive cell, and didn't keep that symmetry."]}, "run_times": {"this_property": ["HSE06 single point with band energies (36 atoms, 20 k-points, bands at 9 k-points, spin-polarised): 2.1 min on 16 vCPUs (AMD EPYC).", "r²SCAN+U single point with independent-particle optics, 2 runs (36 atoms, 96 k-points, spin-polarised): 2.1 min (1 k-point for the optics, 121 empty bands) and 87 min (171 empty bands) on 16 vCPUs (AMD EPYC).", "Together these used 24 vCPU-hours."]}}